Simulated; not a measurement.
{"material": "amorphous SiO₂/largely crystalline HfO₂ with an oxide layer of 75% Sc and 25% Ge", "family": "dipole layers between amorphous silica and largely crystalline hafnia", "design": {"dopant": "Ge", "codopant": "Sc", "share": 75}, "added_cations_1e14_per_cm2": {"Ge": 1.81, "Sc": 5.44}, "method": "Learned potentials made this structure. NEP89 quenched the two films, and PET-MAD relaxed them, and then, with every mass set to 25 u, melted the middle of the stack at 5000 K, held it at 3200 K for 4.5 ps, cooled it to 1400 K in 9 ps and then to 100 K, and relaxed it. r²SCAN at 500 eV (PAW, Γ point, dipole correction) then relaxed it for up to 12 steps, towards 0.12 eV/Å. Atoms tagged 0 stayed where the potentials put them, and those tagged 2 moved as one body. The undoped stacks' and crystalline oxides' values were calculated beforehand in the DFT code, with the same PAW files. A threshold shift is the vacuum step of a blank, which is the same stack with a layer of HfO₂, less this stack's.", "check_against_measurements": "This method missed its check: for six elements, differences between mean shifts were 0.32 V off, where 0.25 was allowed and predicting no change gives 0.44. That supports a large change's direction, and not its size. The other quantities are unchecked. No measured shift was compared for Ge. Measured with Sc alone, in other stacks: −0.05 V for a whole film of its oxide, with fixed charge taken out (Adachi et al., ECS Transactions 11(4), 157, 2007).", "limits": "There is no silicon channel, gate metal or fixed charge, and the layer was put at the interface by hand. The potentials have no explicit long-range electrostatics. PET-MAD's energies favour large dipoles more than r²SCAN's do, so it probably exaggerates differences between layers. The slab's free faces can set its gap. The melt's height is fixed by an assumed volume for each oxide, which the added thickness mostly repeats.", "note": "This is one small glass. Its step scatters from glass to glass by 0.6 to 1.2 V, depending on the layer, so only the mean of many is a prediction. A state's shares are as the DFT code divides it among the atoms, and another division would give other shares.", "zero_of_the_shifts": "The blank only adds HfO₂ to HfO₂, which should shift nothing, yet its vacuum step lies 0.26 ± 0.05 V from that of the stack with no layer, for an unknown cause. So the zero of these shifts is unsure by about that much, and those from the blank were mostly more negative than the measured ones. This layer's mean shift is negative from the blank and positive from the stack with no layer, so the calculation doesn't show which way it moves a threshold.", "threshold_shift_of_all_cells_V": {"mean": -0.05, "standard_error": 0.074, "cells": 128, "mean_from_the_stack_with_no_layer": 0.215}, "r2SCAN": {"vacuum_step_hafnia_less_silica_eV": -1.635, "slab_gap_eV": 4.073, "highest_filled_state_shares": {"O": 0.95, "Si": 0.01, "Hf": 0.03, "Ge": 0.0, "Sc": 0.02}, "lowest_empty_state_shares": {"O": 0.39, "Si": 0.0, "Hf": 0.6, "Ge": 0.0, "Sc": 0.0}, "threshold_shift_V": 0.009, "largest_force_left_eV_per_angstrom": 0.072, "dopants": {"Ge": {"effective_coordination_number": 3.86, "oxygen_bond_angstrom": 1.761, "share_of_its_oxygens_on_Si": 0.12, "share_of_its_oxygens_on_Hf": 0.62}, "Sc": {"effective_coordination_number": 4.54, "oxygen_bond_angstrom": 2.077, "share_of_its_oxygens_on_Si": 0.57, "share_of_its_oxygens_on_Hf": 0.38}}, "Si_O_Si_bridges": 40, "oxygens_on_one_Si": 16, "O_O_bonds": 0}, "structure_from_the_learned_potentials": {"cell_angstrom": [10.5, 10.5, 29.0], "elements": "O Si O O O O O O O O O O O Si Si Si O O Si Si O O O O Si Si O Si Si O Si O Si O O O O Si O Si Si O O O Si O O O O O Si O O O O O O O Si O Si O Si O O Si Si Si Si O O O O Hf O O O Hf O O O Hf O O Hf O O Hf Hf O O Hf O O O O Hf O O O O Hf Hf O Hf O Hf Hf O Hf O O O Hf O O Hf O O Hf O O O Hf Hf O Hf O O O O Hf Hf O O Hf O O O O O Hf O O Ge Ge Sc O Sc Sc O O O O Sc O O O O Sc O O O O Sc", "tags": "100110001110111100110010000011100110110001111101011010011110000111001100121121222111221122211111122121222221211212221121221121112212211221112221111111111111111111111", "positions_angstrom": [[5.203, 9.889, 13.982], [8.002, 7.991, 6.111], [7.133, 3.147, 7.482], [8.131, 6.268, 9.321], [1.066, 4.265, 12.691], [8.863, 3.274, 5.574], [6.727, 7.056, 5.724], [1.797, 2.548, 8.561], [7.87, 8.437, 12.674], [0.249, 1.692, 12.542], [9.08, 3.93, 12.591], [3.029, 1.208, 6.647], [6.518, 7.638, 10.362], [4.749, 0.904, 13.571], [7.539, 4.374, 12.748], [5.925, 6.132, 16.339], [7.755, 9.486, 5.449], [6.931, 1.698, 5.225], [2.633, 4.293, 12.241], [3.269, 5.166, 15.09], [6.109, 5.636, 7.857], [7.339, 0.576, 7.586], [0.012, 3.235, 10.454], [2.779, 5.827, 8.463], [5.842, 5.8, 6.27], [6.678, 1.872, 8.352], [9.803, 2.257, 8.03], [6.895, 0.259, 6.027], [3.225, 9.216, 9.421], [6.709, 7.259, 15.478], [10.435, 3.241, 12.116], [10.271, 7.116, 8.242], [10.006, 3.238, 6.711], [1.635, 9.096, 9.022], [5.435, 1.217, 12.122], [5.298, 10.439, 6.029], [2.911, 2.851, 11.596], [6.818, 1.832, 11.509], [10.113, 4.796, 7.157], [2.876, 5.554, 6.863], [8.895, 7.682, 8.901], [6.988, 1.749, 9.893], [6.72, 3.436, 11.716], [3.322, 10.16, 10.731], [6.731, 7.436, 12.018], [0.732, 9.602, 11.595], [8.03, 8.326, 7.696], [2.789, 5.497, 11.136], [1.516, 6.285, 6.278], [3.167, 0.579, 13.29], [0.453, 9.604, 10.01], [4.183, 9.732, 8.195], [8.04, 1.018, 12.138], [0.881, 2.665, 6.062], [4.234, 6.1, 6.139], [5.262, 7.643, 12.645], [1.739, 9.547, 18.876], [3.644, 7.75, 10.024], [3.575, 6.105, 9.88], [3.01, 3.944, 6.67], [10.464, 6.344, 6.818], [6.355, 4.455, 5.455], [4.367, 0.51, 7.233], [7.27, 5.915, 12.314], [9.474, 8.878, 9.874], [6.466, 6.268, 9.37], [2.219, 2.569, 6.981], [7.271, 3.165, 5.869], [0.349, 2.244, 9.244], [5.119, 5.578, 10.025], [9.401, 7.14, 5.812], [5.075, 1.674, 8.135], [5.322, 9.018, 17.195], [9.138, 10.126, 23.347], [5.412, 2.194, 17.765], [0.371, 1.716, 20.017], [5.638, 8.662, 21.953], [8.899, 5.841, 19.682], [2.138, 0.885, 21.767], [2.139, 3.41, 21.955], [7.388, 0.919, 23.723], [1.302, 9.15, 15.146], [9.858, 4.189, 19.349], [9.542, 9.471, 19.068], [7.387, 7.543, 22.243], [3.886, 6.17, 23.714], [2.922, 9.158, 16.407], [5.687, 1.134, 19.483], [2.138, 10.127, 23.348], [3.889, 8.978, 23.774], [9.136, 0.879, 21.764], [3.637, 8.702, 18.286], [10.007, 9.269, 14.084], [8.385, 9.405, 16.417], [3.388, 4.016, 16.21], [7.32, 7.414, 20.101], [6.532, 2.816, 15.688], [3.888, 0.92, 23.718], [2.138, 8.66, 21.956], [8.065, 1.56, 15.528], [5.639, 6.136, 21.762], [3.666, 3.293, 18.032], [3.888, 2.295, 22.248], [9.138, 3.405, 21.958], [5.638, 4.879, 23.344], [7.385, 3.729, 23.773], [3.886, 7.546, 22.245], [0.32, 3.16, 18.068], [7.387, 8.977, 23.77], [2.381, 5.937, 19.658], [1.886, 4.258, 18.752], [0.389, 3.726, 23.773], [7.251, 4.763, 19.677], [5.639, 10.128, 23.347], [9.14, 8.656, 21.955], [0.385, 6.168, 23.723], [8.936, 0.751, 19.644], [4.115, 10.265, 19.45], [9.141, 6.129, 21.762], [2.245, 0.819, 19.632], [2.132, 6.134, 21.764], [3.888, 3.729, 23.773], [7.105, 10.292, 19.007], [0.288, 8.12, 18.336], [0.387, 7.54, 22.248], [2.224, 7.112, 18.11], [5.787, 5.982, 19.706], [5.07, 1.961, 14.721], [0.388, 8.976, 23.775], [7.387, 6.17, 23.715], [9.408, 6.272, 14.616], [2.138, 4.878, 23.346], [7.387, 2.292, 22.249], [0.429, 6.964, 20.031], [3.952, 7.362, 20.053], [0.388, 2.291, 22.247], [5.638, 3.412, 21.953], [0.397, 0.26, 16.041], [9.029, 7.017, 18.06], [3.844, 2.202, 20.052], [5.64, 0.886, 21.766], [9.138, 4.877, 23.347], [0.386, 0.917, 23.719], [7.394, 2.024, 20.175], [0.216, 5.916, 15.652], [9.186, 0.495, 16.33], [9.384, 10.15, 12.44], [0.384, 0.724, 9.785], [4.621, 8.551, 15.329], [3.861, 8.98, 12.435], [4.399, 6.318, 15.612], [4.185, 4.865, 19.229], [2.756, 8.448, 13.93], [2.138, 1.91, 17.948], [8.478, 7.994, 14.664], [6.228, 4.593, 16.598], [9.366, 1.566, 17.812], [5.95, 6.764, 17.86], [7.06, 4.0, 14.23], [2.078, 1.094, 11.754], [0.02, 4.468, 16.591], [3.542, 4.654, 13.569], [1.84, 5.902, 15.03], [0.403, 7.702, 16.27], [7.362, 8.529, 18.038]]}, "structure_after_r2SCAN": {"cell_angstrom": [10.5, 10.5, 29.0], "elements": "O Si O O O O O O O O O O O Si Si Si O O Si Si O O O O Si Si O Si Si O Si O Si O O O O Si O Si Si O O O Si O O O O O Si O O O O O O O Si O Si O Si O O Si Si Si Si O O O O Hf O O O Hf O O O Hf O O Hf O O Hf Hf O O Hf O O O O Hf O O O O Hf Hf O Hf O Hf Hf O Hf O O O Hf O O Hf O O Hf O O O Hf Hf O Hf O O O O Hf Hf O O Hf O O O O O Hf O O Ge Ge Sc O Sc Sc O O O O Sc O O O O Sc O O O O Sc", "tags": "100110001110111100110010000011100110110001111101011010011110000111001100121121222111221122211111122121222221211212221121221121112212211221112221111111111111111111111", "positions_angstrom": [[5.194, 9.944, 13.965], [8.002, 7.991, 6.111], [7.133, 3.147, 7.482], [8.115, 6.288, 9.336], [1.049, 4.271, 12.686], [8.863, 3.274, 5.574], [6.727, 7.056, 5.724], [1.797, 2.548, 8.561], [7.852, 8.457, 12.639], [0.235, 1.703, 12.508], [9.056, 3.94, 12.542], [3.029, 1.208, 6.647], [6.478, 7.66, 10.35], [4.724, 0.946, 13.536], [7.523, 4.398, 12.738], [5.905, 6.198, 16.289], [7.755, 9.486, 5.449], [6.931, 1.698, 5.225], [2.61, 4.31, 12.217], [3.252, 5.233, 15.032], [6.109, 5.636, 7.857], [7.339, 0.576, 7.586], [0.018, 3.249, 10.439], [2.779, 5.827, 8.463], [5.842, 5.8, 6.27], [6.678, 1.872, 8.352], [9.803, 2.257, 8.03], [6.895, 0.259, 6.027], [3.215, 9.221, 9.405], [6.702, 7.342, 15.467], [10.419, 3.252, 12.097], [10.271, 7.116, 8.242], [10.006, 3.238, 6.711], [1.63, 9.112, 8.991], [5.394, 1.203, 12.068], [5.298, 10.439, 6.029], [2.9, 2.874, 11.569], [6.785, 1.848, 11.503], [10.113, 4.796, 7.157], [2.876, 5.554, 6.863], [8.895, 7.682, 8.901], [6.994, 1.79, 9.891], [6.668, 3.44, 11.756], [3.309, 10.179, 10.701], [6.714, 7.45, 12.002], [0.739, 9.606, 11.573], [8.03, 8.326, 7.696], [2.752, 5.515, 11.118], [1.516, 6.285, 6.278], [3.139, 0.616, 13.278], [0.457, 9.611, 9.993], [4.183, 9.732, 8.195], [8.005, 1.039, 12.138], [0.881, 2.665, 6.062], [4.234, 6.1, 6.139], [5.262, 7.666, 12.66], [1.657, 9.658, 18.782], [3.63, 7.759, 10.013], [3.564, 6.11, 9.877], [3.01, 3.944, 6.67], [10.464, 6.344, 6.818], [6.355, 4.455, 5.455], [4.367, 0.51, 7.233], [7.257, 5.929, 12.263], [9.474, 8.887, 9.861], [6.45, 6.283, 9.368], [2.219, 2.569, 6.981], [7.271, 3.165, 5.869], [0.349, 2.251, 9.237], [5.104, 5.585, 10.018], [9.401, 7.14, 5.812], [5.075, 1.674, 8.135], [5.247, 9.124, 17.159], [9.045, 10.237, 23.267], [5.344, 2.283, 17.693], [0.292, 1.842, 19.952], [5.545, 8.774, 21.873], [8.816, 5.949, 19.605], [2.045, 0.997, 21.687], [2.046, 3.522, 21.875], [7.296, 1.031, 23.642], [1.281, 9.222, 15.056], [9.779, 4.31, 19.254], [9.475, 9.576, 19.025], [7.294, 7.655, 22.163], [3.793, 6.282, 23.634], [2.861, 9.221, 16.337], [5.613, 1.216, 19.404], [2.046, 10.239, 23.268], [3.796, 9.09, 23.694], [9.043, 0.991, 21.684], [3.55, 8.803, 18.228], [9.968, 9.333, 14.026], [8.365, 9.488, 16.375], [3.359, 4.094, 16.16], [7.227, 7.532, 20.017], [6.489, 2.887, 15.668], [3.795, 1.031, 23.638], [2.045, 8.772, 21.876], [8.011, 1.632, 15.491], [5.546, 6.248, 21.682], [3.603, 3.386, 17.99], [3.795, 2.406, 22.168], [9.045, 3.517, 21.878], [5.545, 4.991, 23.264], [7.292, 3.841, 23.693], [3.794, 7.658, 22.165], [0.261, 3.268, 17.999], [7.294, 9.089, 23.69], [2.292, 6.047, 19.578], [1.818, 4.354, 18.694], [0.296, 3.838, 23.693], [7.169, 4.878, 19.638], [5.546, 10.24, 23.267], [9.047, 8.768, 21.875], [0.292, 6.279, 23.643], [8.857, 0.859, 19.567], [4.02, 10.369, 19.391], [9.048, 6.241, 21.682], [2.159, 0.92, 19.556], [2.039, 6.246, 21.684], [3.796, 3.841, 23.693], [7.041, 10.4, 18.915], [0.196, 8.23, 18.253], [0.295, 7.652, 22.168], [2.132, 7.206, 18.032], [5.703, 6.085, 19.635], [5.06, 2.041, 14.645], [0.296, 9.088, 23.695], [7.294, 6.282, 23.634], [9.396, 6.331, 14.514], [2.045, 4.99, 23.266], [7.294, 2.404, 22.168], [0.34, 7.086, 19.955], [3.856, 7.469, 19.984], [0.296, 2.403, 22.167], [5.545, 3.524, 21.873], [0.364, 0.328, 15.964], [8.948, 7.115, 17.978], [3.768, 2.308, 19.975], [5.548, 0.998, 21.686], [9.045, 4.989, 23.267], [0.293, 1.029, 23.639], [7.302, 2.124, 20.095], [0.2, 5.995, 15.561], [9.16, 0.574, 16.262], [9.352, 10.155, 12.372], [0.374, 0.733, 9.786], [4.571, 8.61, 15.288], [3.875, 9.007, 12.388], [4.395, 6.37, 15.534], [4.1, 4.978, 19.165], [2.75, 8.504, 13.872], [2.071, 2.011, 17.88], [8.468, 8.053, 14.631], [6.222, 4.671, 16.585], [9.334, 1.648, 17.74], [5.868, 6.858, 17.793], [7.071, 4.083, 14.239], [2.065, 1.116, 11.725], [-0.006, 4.553, 16.505], [3.527, 4.69, 13.528], [1.84, 6.001, 14.985], [0.344, 7.782, 16.177], [7.268, 8.621, 17.957]]}, "run_times": ["melt and quench of 2 cells with the learned potential PET-MAD, 64 runs (165 atoms): 1,991 to 5,880 s each on 4 vCPUs (AMD EPYC, Intel Xeon).", "r²SCAN relaxation, 128 runs (165 atoms): 129 to 1,307 s each on 16 vCPUs (AMD EPYC, Intel Xeon).", "HSE06 single point, 4 runs (165 atoms): 437 to 1,139 s each on 16 vCPUs (AMD EPYC, Intel Xeon)."]}